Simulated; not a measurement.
{"formula": "Ba3PdAg", "space_group": "Cmcm", "property": "optical response and colour of a metal", "method": {"name": "r²SCAN", "program": "dft", "known_error": "In our tests on 21 metals, its reflectance near 633 nm missed the measured one by 4 percentage points in the median, but by 19 to 28 in copper, TiN and AuAl₂, and in an earlier test by 38 in VN."}, "notes": ["The spectrum is that of independent particles, without local fields or spin–orbit coupling. The free electrons' damping isn't calculated, but taken as 0.1 eV. The transitions between bands are smeared by 0.1 eV, and their lifetimes, which would smooth peaks and dips, are left out.", "A reflectance is a flat surface's at normal incidence, and the colour is that of its mirror reflection in daylight. They and ε are means over polarisations. The film is free-standing and has that mean ε, and the sunlight is AM1.5G. The sphere is far smaller than the wavelength, and a value for a range is a mean over photon energy. The dip is the lowest clear local minimum from 390 to 750 nm, and its place is only rough.", "r²SCAN puts the filled d bands of Ag too high, so any transitions from them begin too low, in a true metal by some tenths of an eV.", "The lowest plasmon is taken as the first energy at which ε₁ rises through zero with an ε₂ under 2, or under 5 if that zero is sharp. The strongest peak of energy loss can lie far higher."], "structure": {"cell": {"a": 4.639, "b": 15.142, "c": 11.553}, "sites": [["Ba", "4c", 0, 0.0827, 0.25], ["Ba", "8f", 0, 0.3645, 0.061], ["Pd", "4a", 0, 0, 0], ["Ag", "4c", 0, 0.7495, 0.25]], "relaxed_in": "r²SCAN", "starting_structure": "a calculated one from the Alexandria database"}, "values": {"unscreened_plasma_energy_of_free_electrons_eV": 2.3, "least_unscreened_plasma_energy_over_polarisations_eV": 1.84, "polarisation_of_plasmon_and_onset": "along c", "lowest_plasmon_eV": 7.92, "interband_onset_eV": null, "reflectance_percent": {"450 nm": 31, "550 nm": 47, "633 nm": 48, "650 nm": 49}, "permittivity_at_633_nm": {"ε1": -2.8, "ε2": 8.6}, "dip_in_reflectance": {"wavelength_nm": 420, "reflectance_percent": 30}, "interband_ε2": {"0.5 eV": 46, "0.75 eV": 29, "1 eV": 23, "1.25 eV": 19, "1.5 eV": 14, "2 eV": 8.4, "3 eV": 5.8, "5 eV": 2.4}, "plasmonic_quality_−ε1/ε2_at_633_nm": 0.32, "colour_CIELAB": {"L*": 73, "a*": -5, "b*": 16, "C*": 17}, "sunlight_absorbed_by_an_opaque_piece_percent": 48, "daylight_through_a_10_nm_film_percent": 48, "width_of_hyperbolic_range_eV": 0.0, "absorption_of_a_small_sphere_in_water_um2_per_um3": {"400 to 700 nm": 34, "700 to 1350 nm": 9.5}, "mean_interband_ε2_from_800_to_2500_nm": 25}, "ground_state": {"method": "r²SCAN", "program": "dft", "energy_above_hull_meV_per_atom": 34, "magnetic_order": "none"}, "notes_on_the_results": {"notes": ["The free electrons' plasma energy is 2.30 eV (1.9 along a, 1.8 along b and 3.0 along c). The plasmon is given for light polarised along c, where the crystal conducts best. That polarisation's ε₁ first rises through zero at 2.82 eV, but with an ε₂ of 5.6 that is too damped to count as a plasmon. The lowest zero that is sharp, or has little loss, is the plasmon at 7.92 eV. By axis, the lowest plasmons are: none under 8 eV (a zero at 0.30 eV is too damped) along a, 6.46 eV (a zero at 2.66 eV is too damped) along b and 7.92 eV (a zero at 2.82 eV is too damped) along c.", "Up to 8 eV, the mean ε₂ of the transitions between bands has a local peak of 6.6 at 3.2 eV. For light polarised along c, the ε₂ of the transitions between bands is already over 1 at 0.3 eV, the lowest energy that is looked at, so no onset is given. A clear window, in which it stays under 1 just above the plasmon, is looked for only where the plasmon lies under 5 eV.", "At 633 nm, depending on the polarisation, it reflects 51% along a, 45% along b and 48% along c, a contrast of 6 points.", "Between 0.5 and 5 eV, a small sphere of it in water absorbs with its most prominent peak at 4.60 eV, where its cross-section for each volume is 125 μm² per μm³ and ε is −2.1 + 2.9i for the polarisation that absorbs most. The sphere's plasmon needs ε₁ near −3.5 and a small ε₂.", "From 6.46 eV to 6.91 eV, ε₁ is negative for one polarisation and positive for another, and that is the widest of several such stretches. But to count as hyperbolic it has to be larger in size than ε₂ in both, and no such range is 0.05 eV wide. Within that stretch it comes nearest at 6.56 eV, where ε is −0.15 + 2.0i along a, 0.13 + 1.8i along b and −0.25 + 1.7i along c."]}, "run_times": {"this_property": ["r²SCAN single point with independent-particle optics (10 atoms, 160 k-points, 40-point k-mesh for the optics, 214 bands, k·p interpolation between the k-points): 3.2 min on 4 vCPUs (AMD EPYC)."]}}